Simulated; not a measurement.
{"formula": "RbCuHfTe2S", "space_group": "Cmcm", "property": "orbital make-up of the electronic states", "method": {"name": "r²SCAN+rVV10, with Löwdin's projections of the states", "program": "our DFT code", "known_error": "In our tests on 61 crystals, our DFT code and VASP agreed within 0.05 eV on a centre and 1 point on a share nine times in ten, but another choice of orbitals often changes a share by 10 to 60% of itself, and typically moves a centre by 0.1 eV, or by 0.3 for an early metal's d and 0.7 for a metal's p."}, "notes": ["Our DFT code projects the states on free atoms' orbitals, made orthogonal by Löwdin's method, and our own script averages over energy, so counts and shares are approximate.", "A shell's centre is the mean energy of the middle 80% of its filled states, over all its element's atoms, and its marks are the means around their 10% and 90% points. Its count includes its share of the bonds, so a formally empty shell has one too.", "Energies are from the valence-band top, and states are counted down to −12 eV, or −17 for Rb 4p, Hf 5d, Te 5s, Te 5p and S 3p. A shell may have gaps between its marks, so its centre is a mean and needn't be a level. Weight in a distant band can pull a mark far out, and the centre too.", "The shares of the highest filled and the lowest empty state are means over any states that are degenerate with them. Those within 0.3 eV can differ, since a flatter band nearby can outweigh that state.", "The rest of the states lies in shells that aren't named, such as most elements' outer s, or in no orbital, as between the atoms. Most metals' empty p shells aren't projected on, so their neighbours' counts and shares take in part of that weight.", "These states are calculated without spin–orbit coupling, which would split Hf 5d, Rb 4p and Te 5p, and could mix or swap the make-up of the band edges.", "The remaining notes are on the crystal's structure and ground state.", "The ground state's two gaps alone don't show whether spin–orbit coupling has inverted the bands.", "r²SCAN+rVV10 puts Cu's and Ag's filled d levels too high, so such a compound's gap is typically 0.6 to 1.1 eV too narrow, and can close."], "structure": {"cell": {"a": 3.996, "b": 15.793, "c": 10.147}, "sites": [["Rb", "4c", 0, 0.2719, 0.25], ["Cu", "4c", 0, 0.5274, 0.25], ["Hf", "4a", 0, 0, 0], ["Te", "8f", 0, 0.3726, 0.55], ["S", "4c", 0, 0.9517, 0.25]], "relaxed_in": "r²SCAN+rVV10", "starting_structure": "a calculated one from the Open Quantum Materials Database"}, "values": {"filled_shells": {"Rb 4p": {"electrons_per_atom": 6.0, "centre_eV": -11.85, "lower_mark_eV": -12.2, "upper_mark_eV": -11.2}, "Cu 3d": {"electrons_per_atom": 9.7, "centre_eV": -2.68, "lower_mark_eV": -4.1, "upper_mark_eV": -1.3}, "Hf 5d": {"electrons_per_atom": 2.8, "centre_eV": null, "lower_mark_eV": null, "upper_mark_eV": -1.4}, "Te 5s": {"electrons_per_atom": 1.8, "centre_eV": -11.4, "lower_mark_eV": -12.2, "upper_mark_eV": -8.6}, "Te 5p": {"electrons_per_atom": 4.7, "centre_eV": -2.88, "lower_mark_eV": -4.7, "upper_mark_eV": -1.0}, "S 3p": {"electrons_per_atom": 4.9, "centre_eV": -4.03, "lower_mark_eV": -5.7, "upper_mark_eV": -1.2}}, "shares_within_0.3_eV_of_the_valence_band_top_percent": {"Te 5p": 49, "Cu 3d": 23, "S 3p": 21, "Hf 5d": 5, "the rest": 2}, "shares_within_0.3_eV_of_the_conduction_band_bottom_percent": {"Hf 5d": 73, "Te 5p": 13, "Cu 3d": 3, "S 3p": 1, "Te 5s": 1, "the rest": 9}, "shares_of_the_highest_filled_state_percent": {"Te 5p": 54, "S 3p": 23, "Cu 3d": 21, "the rest": 1}, "shares_of_the_lowest_empty_state_percent": {"Hf 5d": 77, "Te 5p": 6, "Cu 3d": 3, "S 3p": 1, "the rest": 12}}, "ground_state": {"method": "r²SCAN+rVV10", "program": "our DFT code", "energy_above_hull_meV_per_atom": 29, "magnetic_order": "none"}, "notes_on_the_results": {"notes": ["Part of Hf 5d lies far down, among the s bands, which pull its lower mark down to −9.6 eV, and can pull its centre too, which comes out at −3.71 eV, so neither is given as a value.", "The highest energy at which Rb 4p holds most of the states is −11.64 eV, with no empty range between that and the next filled states."]}, "run_times": {"this_property": ["Our DFT code, r²SCAN+rVV10 single point with density of states (12 atoms, 192 k-points, 1,176-point k-mesh for the density of states): 84 s on 16 vCPUs (Intel Xeon)."]}}